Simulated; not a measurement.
{"formula": "Sr6Ca12Mg", "space_group": "R-3", "property": "plasma frequency and Fermi velocity", "method": {"name": "r²SCAN", "program": "The DFT code and BoltzTraP2 26.3.1", "known_error": "In our tests on 28 metals, its plasma frequencies missed the measured ones by 13% in the median and were mostly too high, most of all in the magnets Fe and FeSn, at 1.7 and 2.6 times the measured."}, "notes": ["BoltzTraP2 interpolated the bands from 8150 irreducible k-points. The sums over the Fermi surface are at 300 K, without spin–orbit coupling. The plasma frequency is Drude's, unscreened. All electrons are taken to have one mean free path λ, which isn't calculated. Correlations that make electrons heavier are left out."], "structure": {"cell": {"a": 13.771, "c": 16.33}, "sites": [["Sr", "18f", 0.0338, 0.4382, 0.709], ["Ca", "18f", 0.0401, 0.1788, 0.812], ["Ca", "18f", 0.0635, 0.8607, 0.4083], ["Mg", "3a", 0, 0, 0]], "relaxed_in": "r²SCAN", "starting_structure": "a calculated one from the Alexandria database"}, "values": {"plasma_frequency_eV": 2.31, "rms_fermi_velocity_1e5_m_per_s": 2.72, "resistivity_times_mean_free_path_1e-16_ohm_m2": 27.1, "lowest_plasma_frequency_eV": 2.29, "highest_plasma_frequency_eV": 2.32, "resistivity_times_mean_free_path_along_best_axis_1e-16_ohm_m2": 26.4, "resistivity_times_mean_free_path_along_worst_axis_1e-16_ohm_m2": 28.7}, "ground_state": {"method": "r²SCAN", "program": "dft", "energy_above_hull_meV_per_atom": 96, "magnetic_order": "none"}, "notes_on_the_results": {"notes": ["The plasma frequency is 2.32 eV in the ab plane and 2.29 along c, with a root mean square of 2.31. On their own k-mesh, these sums have 1.29 states per eV and atom at the Fermi level.", "The resistivity times λ is 26.4 × 10⁻¹⁶ Ω m² in the ab plane and 28.7 along c, with a harmonic mean of 27.1."]}, "run_times": {"this_property": ["r²SCAN single point with band energies, 21 runs (19 atoms, 54 k-points): from 15 s (bands at 19 k-points) to 4.8 min (bands at 1,165 k-points) on 16 vCPUs, summing to 43 min.", "BoltzTraP2, band interpolation and Boltzmann transport, 6 runs (19 atoms, 23 bands): from 2 s (19 irreducible k-points) to 44 s (2,682 irreducible k-points) on 4 vCPUs (Intel Xeon), summing to 64 s.", "BoltzTraP2, band interpolation and Boltzmann transport (19 atoms, 23 bands, 8,150 irreducible k-points): 4.1 min on 32 vCPUs (Intel Xeon).", "Together these used 14 vCPU-hours."]}}